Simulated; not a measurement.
{"series": "surface segregation, as the face changes (dopant: P; crystal: Si; cover: H)", "what_changes": "the face", "about": "These values are gathered from the members' own records, and the series may have further members that aren't given here. A pair of members is compared in the methods that have both. The methods disagree on it if two put it in opposite orders, each by more than any stated margin, and it's otherwise too close to tell if one is within that margin. Signs are counted likewise. A percentage is null where the mean size is within the margin. Agreement between methods doesn't show that they're right.", "quantities": [{"quantity": "the segregation energy from a deep layer to the lowest site in the outermost layer of the atoms that it replaces, with any cover left in place, in eV", "methods_and_checks": ["Plane-wave PAW DFT on slabs in the DFT code, with no zero-point terms. The structures were relaxed with r²SCAN+rVV10, and any other method is a single point on those. This sort of step missed our check against measurements. Against 6 measured segregation enthalpies on Si(001) and Ge(001), r²SCAN+rVV10 was off by 0.29 eV on average (53% of their mean size), and too low in 4. On the same structures the error was 0.30 eV (53%) in HSE06-D3(BJ), 0.26 eV (47%) in rev-vdW-DF2, 0.28 eV (51%) in RPBE. Of 9 differences over 0.3 eV between those cases, r²SCAN+rVV10 had the right sign in 8, and was off by 0.39 eV (72%) on average. The references are all one laboratory's, from growth that may not have reached equilibrium, and no compound was checked. RPBE has no dispersion term, so can put a state that dispersion binds, as it does a large adsorbed molecule, far too high. The methods' agreement is therefore also counted without it. "], "members": [{"member": "(001)-2×1", "note": "The program warned of one of its states in HSE06-D3(BJ).", "r²SCAN+rVV10": 0.16, "HSE06-D3(BJ)": 0.05, "rev-vdW-DF2": 0.22, "RPBE": 0.25}, {"member": "(110)", "note": "The program warned of one of its states in HSE06-D3(BJ).", "r²SCAN+rVV10": 0.17, "HSE06-D3(BJ)": 0.15, "rev-vdW-DF2": 0.19, "RPBE": 0.16}, {"member": "(111)", "r²SCAN+rVV10": 0.17, "HSE06-D3(BJ)": 0.16, "rev-vdW-DF2": 0.18, "RPBE": 0.13}], "agreement": {"margin": 0.03, "all methods but RPBE": {"on_each_member's_sign": {"agree": 3, "disagree": 0}, "on_each_pair's_order": {"agree": 0, "disagree": 1, "too_close_to_tell": 2}}, "all methods": {"on_each_member's_sign": {"agree": 3, "disagree": 0}, "on_each_pair's_order": {"agree": 0, "disagree": 2, "too_close_to_tell": 1}}, "HSE06-D3(BJ) against r²SCAN+rVV10": {"on_each_member's_sign": {"agree": 3, "disagree": 0}, "on_each_pair's_order": {"agree": 0, "disagree": 0, "too_close_to_tell": 3}, "mean_difference": -0.0467, "mean_absolute_difference_as_percent_of_the_mean_size": 28.0, "mean_absolute_difference_in_changes_between_members_as_percent_of_their_mean_size": null}, "rev-vdW-DF2 against r²SCAN+rVV10": {"on_each_member's_sign": {"agree": 3, "disagree": 0}, "on_each_pair's_order": {"agree": 0, "disagree": 0, "too_close_to_tell": 3}, "mean_difference": 0.03, "mean_absolute_difference_as_percent_of_the_mean_size": 18.0, "mean_absolute_difference_in_changes_between_members_as_percent_of_their_mean_size": null}, "RPBE against r²SCAN+rVV10": {"on_each_member's_sign": {"agree": 3, "disagree": 0}, "on_each_pair's_order": {"agree": 0, "disagree": 0, "too_close_to_tell": 3}, "mean_difference": 0.0133, "mean_absolute_difference_as_percent_of_the_mean_size": 28.0, "mean_absolute_difference_in_changes_between_members_as_percent_of_their_mean_size": null}}}, {"quantity": "the segregation energy from a deep layer to the lowest site in the second outermost layer of the atoms that it replaces, with any cover left in place, in eV", "methods_and_checks": ["Plane-wave PAW DFT on slabs in the DFT code, with no zero-point terms. The structures were relaxed with r²SCAN+rVV10, and any other method is a single point on those. This sort of step missed our check against measurements. Against 6 measured segregation enthalpies on Si(001) and Ge(001), r²SCAN+rVV10 was off by 0.29 eV on average (53% of their mean size), and too low in 4. On the same structures the error was 0.30 eV (53%) in HSE06-D3(BJ), 0.26 eV (47%) in rev-vdW-DF2, 0.28 eV (51%) in RPBE. Of 9 differences over 0.3 eV between those cases, r²SCAN+rVV10 had the right sign in 8, and was off by 0.39 eV (72%) on average. The references are all one laboratory's, from growth that may not have reached equilibrium, and no compound was checked. RPBE has no dispersion term, so can put a state that dispersion binds, as it does a large adsorbed molecule, far too high. The methods' agreement is therefore also counted without it. "], "members": [{"member": "(001)-2×1", "note": "The program warned of one of its states in HSE06-D3(BJ).", "r²SCAN+rVV10": -0.02, "HSE06-D3(BJ)": -0.06, "rev-vdW-DF2": 0.0, "RPBE": 0.01}, {"member": "(110)", "note": "The program warned of one of its states in HSE06-D3(BJ).", "r²SCAN+rVV10": 0.05, "HSE06-D3(BJ)": 0.05, "rev-vdW-DF2": 0.05, "RPBE": 0.06}, {"member": "(111)", "r²SCAN+rVV10": -0.02, "HSE06-D3(BJ)": -0.03, "rev-vdW-DF2": -0.02, "RPBE": -0.02}], "agreement": {"margin": 0.03, "all methods but RPBE": {"on_each_member's_sign": {"agree": 1, "disagree": 0, "too_close_to_tell": 2}, "on_each_pair's_order": {"agree": 2, "disagree": 0, "too_close_to_tell": 1}}, "all methods": {"on_each_member's_sign": {"agree": 1, "disagree": 0, "too_close_to_tell": 2}, "on_each_pair's_order": {"agree": 2, "disagree": 0, "too_close_to_tell": 1}}, "HSE06-D3(BJ) against r²SCAN+rVV10": {"on_each_member's_sign": {"agree": 1, "disagree": 0, "too_close_to_tell": 2}, "on_each_pair's_order": {"agree": 2, "disagree": 0, "too_close_to_tell": 1}, "mean_difference": -0.0167, "mean_absolute_difference_as_percent_of_the_mean_size": null, "mean_absolute_difference_in_changes_between_members_as_percent_of_their_mean_size": 57.1}, "rev-vdW-DF2 against r²SCAN+rVV10": {"on_each_member's_sign": {"agree": 1, "disagree": 0, "too_close_to_tell": 2}, "on_each_pair's_order": {"agree": 2, "disagree": 0, "too_close_to_tell": 1}, "mean_difference": 0.00667, "mean_absolute_difference_as_percent_of_the_mean_size": null, "mean_absolute_difference_in_changes_between_members_as_percent_of_their_mean_size": 28.6}, "RPBE against r²SCAN+rVV10": {"on_each_member's_sign": {"agree": 1, "disagree": 0, "too_close_to_tell": 2}, "on_each_pair's_order": {"agree": 2, "disagree": 0, "too_close_to_tell": 1}, "mean_difference": 0.0133, "mean_absolute_difference_as_percent_of_the_mean_size": null, "mean_absolute_difference_in_changes_between_members_as_percent_of_their_mean_size": 42.9}}}, {"quantity": "the segregation energy from a deep layer to a bare top site, whose covering atom goes to the gas as half a molecule, in eV", "methods_and_checks": ["Plane-wave PAW DFT on slabs in the DFT code, with no zero-point terms. The structures were relaxed with r²SCAN+rVV10, and any other method is a single point on those. This sort of step missed our check against measurements. Against 6 measured segregation enthalpies on Si(001) and Ge(001), r²SCAN+rVV10 was off by 0.29 eV on average (53% of their mean size), and too low in 4. On the same structures the error was 0.30 eV (53%) in HSE06-D3(BJ), 0.26 eV (47%) in rev-vdW-DF2, 0.28 eV (51%) in RPBE. Of 9 differences over 0.3 eV between those cases, r²SCAN+rVV10 had the right sign in 8, and was off by 0.39 eV (72%) on average. The references are all one laboratory's, from growth that may not have reached equilibrium, and no compound was checked. RPBE has no dispersion term, so can put a state that dispersion binds, as it does a large adsorbed molecule, far too high. The methods' agreement is therefore also counted without it. "], "members": [{"member": "(001)-2×1", "note": "The program warned of one of its states in HSE06-D3(BJ).", "r²SCAN+rVV10": -0.7, "HSE06-D3(BJ)": -0.79, "rev-vdW-DF2": -0.66, "RPBE": -0.78}, {"member": "(110)", "note": "The program warned of one of its states in HSE06-D3(BJ).", "r²SCAN+rVV10": -0.87, "HSE06-D3(BJ)": -0.91, "rev-vdW-DF2": -0.83, "RPBE": -1.0}, {"member": "(111)", "r²SCAN+rVV10": -0.52, "HSE06-D3(BJ)": -0.53, "rev-vdW-DF2": -0.53, "RPBE": -0.73}], "agreement": {"margin": 0.03, "all methods but RPBE": {"on_each_member's_sign": {"agree": 3, "disagree": 0}, "on_each_pair's_order": {"agree": 3, "disagree": 0}}, "all methods": {"on_each_member's_sign": {"agree": 3, "disagree": 0}, "on_each_pair's_order": {"agree": 3, "disagree": 0}}, "HSE06-D3(BJ) against r²SCAN+rVV10": {"on_each_member's_sign": {"agree": 3, "disagree": 0}, "on_each_pair's_order": {"agree": 3, "disagree": 0}, "mean_difference": -0.0467, "mean_absolute_difference_as_percent_of_the_mean_size": 6.7, "mean_absolute_difference_in_changes_between_members_as_percent_of_their_mean_size": 22.9}, "rev-vdW-DF2 against r²SCAN+rVV10": {"on_each_member's_sign": {"agree": 3, "disagree": 0}, "on_each_pair's_order": {"agree": 3, "disagree": 0}, "mean_difference": 0.0233, "mean_absolute_difference_as_percent_of_the_mean_size": 4.3, "mean_absolute_difference_in_changes_between_members_as_percent_of_their_mean_size": 14.3}, "RPBE against r²SCAN+rVV10": {"on_each_member's_sign": {"agree": 3, "disagree": 0}, "on_each_pair's_order": {"agree": 3, "disagree": 0}, "mean_difference": -0.14, "mean_absolute_difference_as_percent_of_the_mean_size": 20.1, "mean_absolute_difference_in_changes_between_members_as_percent_of_their_mean_size": 37.1}}}]}